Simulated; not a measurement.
{"film": "amorphous In–Zn oxide (In:Zn = 1:3)", "defect": "a doubly ionised oxygen vacancy", "series": "Oxygen vacancies in whole cells of amorphous In–Ga–Zn oxides, from film to film", "method": "Plane-wave PAW DFT in our DFT code, at the one k-point (¼, ¼, ¼) and at the film's own fixed lattice. r²SCAN found the structures, with the middle of a smooth cutoff at 330 eV in the searches and then at 540 eV. HSE06, DD-PBE0 and HISS are single points at those structures, at 510 eV. DD-PBE0 has 1/ε∞ = 0.252 of exact exchange, by the film's calculated ε∞, and HISS is a double range-separated hybrid. An even number of electrons was relaxed without spin, and then tested for a lower magnetic state in r²SCAN, but not in the hybrids. \"HSE06, relaxed\" has each structure converged again in HSE06. The search alone was at the k-point (½, ½, ½). A site is named by the metals about its O in the perfect film. A vacancy's site is the O's place that is left over when all O are matched to those by the least movement. The vacancy was relaxed at every O, and again with each near O halfway into it. Further starts came from a learned potential, which relaxed nine hard shakes at every O, and annealed the 16 lowest sites for 16 ps at up to 900 K. The neutral vacancy was relaxed at every O and about the lowest ionised forms, with metals drawn together, but had no anneal of its own, which may raise the level. A neutral form counts only if it keeps its electrons, though one that gives them to the conduction band may lie lower. A minimum or a hop wasn't kept if its atoms that move over 0.5 Å (16 or more, for a neutral form) form a chain across the cell, and so join their own images. A glass can relax for good when it's disturbed. So at low or limiting minima the defect was undone and the film relaxed, and any gain of over 0.05 eV was added back there, and at each minimum that is nearer to that film than to the first. That test can miss a gain, so a low site may still owe some of its depth to one. It can also find a gain that a form hadn't taken, which puts that form too high. A vacancy's O was put back in its own place and in other holes, 24 of them for the lowest sites. A minimum's chain across the cell was counted from the first film. But once the search had ended, up to two refused minima of charge +2 were tested further, if they lay over 0.05 eV under the lowest and had no chain as counted from a film that had relaxed for good. Each was kept if it stayed that low after more tests for a gain, and also after allowing for its change against plain vacancies in a cell four times as large. A gain that those tests found was also added back at any kept minimum that is nearer to its film than to every earlier one. The table's energies are r²SCAN single points at 540 eV on the search's structures. An O's lowest minimum may also be one that the search for hops came upon, and the low sites were searched hardest. The cell's lowest were relaxed again at 540 eV. A linear fit of ours, of the hybrids' energies to interatomic distances, then picked any further minima of charge +2 that a hybrid might put under the lowest, and up to three of those were converged too. One was passed over if it lay in another relaxed film, or if its own or a neighbour's undoing showed a gain in r²SCAN, or by that fit one of over half its depth in a hybrid. No value is the fit's. A formation energy has the Fermi level at the same method's conduction edge, with the atoms at rest, counts O from ½O₂ and H from ½H₂, and has Kumagai and Oba's correction for a charge's images, as the mean over the cell's converged structures at that charge. The level is the Fermi level at which the lowest forms that were found at the two charges tie, wherever they lie in the cell. It's counted from that edge, so one in the gap is negative. Lengths, charges and harmonic wavenumbers are r²SCAN's. In, Ga and Zn count as bonded to O within 2.65, 2.35 and 2.5 Å, and to H within 2.45, 2.2 and 2.25. A bond to O is broken or made if it passes that by 0.15 Å on both sides.", "film's_making": "The film is modelled by 7 cubic, periodic and stoichiometric cells of 153 atoms, with no surface and no hydrogen of their own. A learned potential cooled each from a melt, at 30 K/ps from 1,900 to 700 K, at no pressure. Most compositions were cooled more slowly, but those like this one then tend to crystallise. 3 more of this film's cells were dropped for beginning to crystallise. r²SCAN relaxed the cells to zero pressure, though a cube keeps a shear stress of about 1 GPa, and aged them: it put a vacancy (neutral, and +2) or a proton at each O, or a hydride beside each metal atom, relaxed, undid that and relaxed again, and kept any form that was over 0.04 eV lower with no O–O or metal–metal bond. A wider search can still find lower ones. A sputtered or ALD film isn't made so, and its structure may differ.", "known_errors": "In six cells of different compositions, r²SCAN's search for the ionised vacancy went on with more starts at every O, about 65% more hops and a longer anneal at 1,000 K, which lowered the lowest site in two, by 0.05 and 0.15 eV (2 and 10% of the long-range barrier). None of those cells was of lowered density. A minimum that is nearer to several relaxed films than to the first takes the greatest of their gains, which may be too much. At the search's own sites every method takes r²SCAN's gain, which the lowest has in about a third of the cells. Some of a site's depth in a hybrid may be a gain of the film's that r²SCAN lacks. The remaining tests were of defects at single sites in such films. Forms in five compositions were relaxed again in cells eight times as large, in r²SCAN at the lower cutoff and with no new search. Some bare vacancies then gave their electrons to the band, and fell by 0.4 to 1.5 eV (30% of r²SCAN's gap or more), so the small cell can hold forms that a film wouldn't. They were all three neutral ones whose filled level lay within 0.3 eV of the conduction edge, three of 13 from there to 0.7, and seven of nine at +1 within 0.6, but none of 13 deeper forms. With electrons kept at the defect, 39 levels moved by 0.05 eV (root mean square; 4% of that gap), and 81 formation energies by 0.06, but 20 others, in which more than five atoms move over 0.5 Å, by 0.18 (15%). At the same structures, 16 r²SCAN levels differed in VASP by 0.04 eV, and 40 formation energies by 0.07 (root mean squares; 3 and 5% of the gap). From each method's conduction edge, 29 levels lay on average 0.57 eV higher in r²SCAN than in the RPA with G₀W₀'s edge, and 0.40 higher in HSE06 (19 and 14% of G₀W₀'s gap). DD-PBE0's and HISS's differed from the RPA's by 2 and 5% of it (root mean squares), though their gaps are 17% wider.", "lab_check": "We found no measured thermodynamic level or formation energy of this defect in an amorphous film, so those and their trends with composition are unchecked. In crystalline ZnO, each method makes the vacancy deep, with no stable +1 charge, as is observed. Its filled level's depth there was 32% (1.0 eV) less than its absorption peak's energy in HSE06, which misses our bar of 0.8 eV, and 9 to 11% less in DD-PBE0 and HISS. With no bar set, 53 neutral vacancies' filled levels in amorphous InGaZnO₄ were compared with the mean optical depths of states in two sorts of transistor, which were put down to vacancies only by comparison with DFT. On average HSE06's were 17 and 31% too shallow, DD-PBE0's 36 and 13% too deep, and HISS's within 15%. HSE06's gap of amorphous InGaZnO₄ is 21% under measured ones, and DD-PBE0's and HISS's are 8 to 9% over.", "cell": {"name": "cell 7", "atoms": "In18 Zn54 O81", "side_Å": 12.42, "film's_density_g/cm³": 6.03, "defects_per_cm³": "5e+20"}, "table_in_r²SCAN": {"columns": "the O that was taken out and its metals; after a plain relaxation, the O whose place is vacant, the furthest move of an atom in Å and the energy; and the energy of the lowest minimum that was found with the first O's place vacant. Energies are in eV, over the table's lowest.", "rows": ["72 Zn4 72 1.0 1.85 1.85", "73 In2Zn2 73 0.7 2.37 2.37", "74 In2Zn2 74 0.7 2.85 2.10", "75 In2Zn2 119 2.2 0.34 none", "76 InZn3 76 0.9 2.45 2.45", "77 Zn4 77 0.6 2.01 2.01", "78 Zn4 78 0.7 2.21 2.18", "79 InZn3 79 0.8 2.00 2.00", "80 InZn3 80 0.4 2.86 2.44", "81 InZn3 81 1.4 0.21 0.16", "82 InZn3 82 0.6 3.25 3.25", "83 InZn3 83 0.7 1.72 1.72", "84 Zn3 84 0.8 2.20 1.93", "85 Zn4 120 2.2 0.23 none", "86 In3 86 0.7 1.28 1.26", "87 InZn3 87 0.7 2.58 2.45", "88 In3Zn 88 0.8 2.67 2.61", "89 In2Zn2 120 2.2 0.00 0.71", "90 In3Zn 90 1.3 1.24 1.10", "91 In2Zn2 91 1.0 1.77 1.62", "92 InZn3 92 1.1 3.36 3.36", "93 In2Zn2 93 0.9 1.35 1.35", "94 InZn3 83 2.0 2.69 none", "95 Zn4 95 0.8 1.91 1.79", "96 InZn2 96 0.8 1.39 1.28", "97 InZn3 97 1.4 0.97 0.20", "98 In2Zn2 93 2.1 1.35 1.76", "99 InZn3 99 1.1 1.18 0.58", "100 In2Zn2 100 0.9 2.46 1.50", "101 Zn4 101 0.6 2.72 2.19", "102 InZn3 102 0.8 2.67 2.61", "103 InZn3 96 1.9 1.38 none", "104 Zn4 95 2.3 1.79 none", "105 InZn3 105 1.0 1.66 1.66", "106 Zn4 106 0.5 2.45 2.11", "107 In2Zn2 107 0.9 2.20 2.18", "108 InZn3 108 1.2 1.29 0.85", "109 InZn3 109 0.5 1.72 1.72", "110 InZn3 110 0.8 1.71 1.71", "111 InZn3 111 0.7 2.58 2.50", "112 InZn3 112 1.1 1.55 0.93", "113 Zn4 113 0.9 2.15 1.91", "114 In3Zn 114 0.5 1.96 1.95", "115 InZn3 115 0.5 2.34 2.16", "116 In2Zn2 116 0.6 2.85 2.79", "117 In3Zn 117 1.2 1.41 1.22", "118 InZn3 118 0.6 2.44 2.44", "119 InZn3 119 0.9 0.71 0.29", "120 InZn2 120 1.1 0.00 0.00", "121 InZn3 121 1.0 1.15 1.01", "122 In3Zn 122 0.6 1.27 1.27", "123 Zn4 119 1.9 0.88 1.29", "124 In3Zn 124 0.8 2.15 1.26", "125 Zn4 125 0.6 0.82 0.53", "126 InZn3 126 1.1 2.41 2.02", "127 In3 127 0.8 2.43 2.43", "128 In2Zn2 119 2.3 1.06 none", "129 InZn3 129 0.7 1.96 1.96", "130 InZn3 130 1.1 1.79 1.79", "131 InZn3 131 1.2 1.36 1.20", "132 Zn4 132 0.6 2.17 2.17", "133 InZn3 125 2.9 0.99 none", "134 In2Zn2 134 0.7 2.60 1.85", "135 InZn2 135 1.1 1.56 0.67", "136 Zn4 136 0.6 2.97 2.32", "137 InZn3 105 1.9 1.94 2.63", "138 InZn4 138 0.7 2.48 2.48", "139 In2Zn2 139 0.5 2.13 2.13", "140 InZn2 140 0.7 1.82 1.62", "141 In3Zn 141 0.7 1.79 1.79", "142 Zn4 142 0.7 1.41 1.33", "143 In3Zn 119 2.9 0.71 3.31", "144 In2Zn2 144 0.5 2.73 2.73", "145 Zn5 145 0.8 1.53 0.72", "146 InZn3 146 0.9 2.12 1.74", "147 InZn3 147 1.4 2.16 2.16", "148 Zn4 148 1.0 2.23 2.00", "149 InZn3 149 1.3 2.94 2.94", "150 Zn4 150 0.8 2.16 2.16", "151 Zn4 151 0.6 2.60 2.60", "152 InZn3 152 0.8 1.49 1.49"], "after_a_plain_relaxation": {"mean_eV": 1.85, "standard_deviation_eV": 0.75, "mean_by_metals_eV": {"InZn2": "1.19 at 4 sites", "In3Zn": "1.65 at 8 sites", "In2Zn2": "1.86 at 14 sites", "Zn4": "1.92 at 17 sites", "InZn3": "1.93 at 33 sites"}}}, "cell's_gap_eV": {"r²SCAN": 0.84, "HSE06": 1.93, "DD-PBE0": 2.64, "HISS": 2.81, "HSE06, relaxed": 1.99}, "lowest_at_charge_+2": [{"site": "O 120 (InZn2)", "its_metals_in_the_perfect_film_(and_how_many_O_each_has)": "Zn at 1.93 Å (4 O), Zn at 2.03 Å (5 O), In at 2.09 Å (5 O)", "film's_change": {"furthest_move": "O by 1.07 Å", "move_over_0.5_Å": "4 O, 1 Zn and 1 In", "bonds_broken": "2 Zn–O", "bonds_made": "1 In–O and 2 Zn–O"}, "atoms_within_3.5_Å_xyz": "O -1.65 -0.65 0.05; O 1.83 0.85 0.76; Zn -1.38 0.69 1.54; In 1.67 -1.22 0.72; Zn 0.67 2.08 -0.16; Zn -0.92 -2.14 -1.00; O 1.00 1.74 -2.03; Zn -0.34 0.52 -2.78; O -0.97 2.65 0.79; O 0.72 -2.87 -0.18; O 0.08 -1.44 -2.63; O -0.01 1.00 2.99; O 2.80 -0.97 -1.35; O 0.94 -1.97 2.55; In -3.34 0.42 -0.83", "formation_energy_eV": {"r²SCAN": 0.98, "HSE06": 1.12, "DD-PBE0": 1.76, "HISS": 1.99, "HSE06, relaxed": 1.19}}, {"site": "O 120 (InZn2)", "its_metals_in_the_perfect_film_(and_how_many_O_each_has)": "Zn at 1.93 Å (4 O), Zn at 2.03 Å (5 O), In at 2.09 Å (5 O)", "film's_change": {"furthest_move": "O by 1.06 Å", "move_over_0.5_Å": "4 O, 1 Zn and 1 In", "bonds_broken": "2 Zn–O", "bonds_made": "1 In–O and 2 Zn–O"}, "atoms_within_3.5_Å_xyz": "O -1.64 -0.65 0.05; O 1.86 0.87 0.76; In 1.69 -1.21 0.70; Zn -1.38 0.71 1.55; Zn 0.68 2.09 -0.15; Zn -0.91 -2.13 -0.99; O 1.00 1.73 -2.02; Zn -0.33 0.52 -2.78; O -0.96 2.66 0.79; O 0.73 -2.86 -0.17; O 0.07 -1.43 -2.61; O 0.00 1.02 2.99; O 2.81 -0.98 -1.35; O 0.96 -1.95 2.53; In -3.33 0.43 -0.83", "formation_energy_eV": {"r²SCAN": 0.98, "HSE06": 1.12, "DD-PBE0": 1.75, "HISS": 2.0, "HSE06, relaxed": 1.18}}], "lowest_at_charge_0,_from_222_starts": [{"site": "O 75 (In2Zn2)", "trapped_electrons": {"of_the_highest_filled_level": "In with 4 O has 16% (and gains 0.58 e), Zn with 3 O has 15% (and gains 0.37 e)", "closest_of_those_metals": "In–Zn at 2.46 Å, against 2.86 in the perfect film"}, "film's_change": {"furthest_move": "O by 1.14 Å", "move_over_0.5_Å": "1 O", "bonds_broken": "1 Zn–O"}, "atoms_within_3.5_Å_xyz": "O 0.50 0.98 -1.02; In -0.29 -1.44 -0.61; Zn 0.05 -0.87 1.76; Zn 1.01 2.15 0.48; In -1.52 1.67 -1.08; Zn 2.27 0.45 -1.57; O -0.86 2.64 0.77; O -0.39 -1.34 -2.66; O -2.39 -1.92 -0.16; O 1.88 -1.22 2.38; O -0.26 0.42 3.26; O -2.77 0.60 1.71; Zn -1.31 1.81 2.45", "formation_energy_eV": {"r²SCAN": 2.13, "HSE06": 1.84, "DD-PBE0": 1.85, "HISS": 2.06, "HSE06, relaxed": 1.82}, "notes": ["Here, in r²SCAN, the highest filled level lies over the conduction edge or within 0.3 eV of it, so in a larger cell the band may take its electrons."]}, {"site": "O 119 (InZn3)", "trapped_electrons": {"of_the_highest_filled_level": "In with 4 O has 14% (and gains 0.50 e), Zn with 3 O has 13% (and gains 0.34 e)", "closest_of_those_metals": "In–Zn at 2.53 Å, against 2.86 in the perfect film"}, "film's_change": {"furthest_move": "O by 1.15 Å", "move_over_0.5_Å": "5 O, 4 Zn and 1 In", "bonds_broken": "2 In–O and 5 Zn–O", "bonds_made": "2 In–O and 6 Zn–O"}, "atoms_within_3.5_Å_xyz": "O -0.43 -1.03 0.99; Zn 1.38 -1.33 0.23; Zn 0.29 0.22 2.34; O 1.52 1.42 1.41; O 2.21 -0.23 -1.25; Zn 0.84 0.45 -2.39; In -2.51 -0.35 1.35; O -0.40 1.90 -2.13; Zn 2.59 1.43 -0.21; O -2.61 1.65 0.46; O -2.73 -0.50 -1.45; Zn -1.61 -1.81 -2.23; In -2.41 1.52 -1.77; O -1.48 0.83 2.93; Zn 0.16 3.31 -0.92; O 2.84 -1.16 1.63; O -1.15 -3.19 -0.87", "formation_energy_eV": {"r²SCAN": 2.48, "HSE06": 2.28, "DD-PBE0": 2.31, "HISS": 2.73, "HSE06, relaxed": 2.25}, "notes": ["Here, in r²SCAN, the highest filled level lies over the conduction edge or within 0.3 eV of it, so in a larger cell the band may take its electrons."]}, {"site": "O 125 (Zn4)", "trapped_electrons": {"of_the_highest_filled_level": "In with 3 O has 24% (and gains 0.87 e), In with 5 O has 8% (and gains 0.22 e)", "closest_of_those_metals": "In–In at 3.07 Å, against 3.67 in the perfect film"}, "film's_change": {"furthest_move": "O by 1.73 Å", "move_over_0.5_Å": "11 O, 3 In and 5 Zn", "bonds_broken": "5 In–O and 6 Zn–O", "bonds_made": "4 In–O and 7 Zn–O"}, "atoms_within_3.5_Å_xyz": "Zn 0.81 0.60 -1.80; O 0.13 -1.87 -1.01; Zn -1.66 -1.14 -1.17; Zn -1.96 0.71 1.16; O -0.38 1.67 1.75; O 1.88 1.56 -0.39; Zn 1.44 1.43 1.48; O -2.44 -1.07 0.62; O -2.29 2.29 -0.01; O -0.30 2.03 -2.68; Zn 0.72 -3.31 0.10; O -0.02 -0.58 -3.40", "formation_energy_eV": {"r²SCAN": 2.97, "HSE06": 2.8, "DD-PBE0": 2.81, "HISS": 3.27, "HSE06, relaxed": 2.79}}, {"site": "O 89 (In2Zn2)", "trapped_electrons": {"of_the_highest_filled_level": "In with 3 O has 22% (and gains 0.73 e), In with 4 O has 9% (and gains 0.33 e)", "closest_of_those_metals": "In–In at 2.87 Å, against 3.41 in the perfect film"}, "film's_change": {"furthest_move": "Zn by 0.59 Å", "move_over_0.5_Å": "1 Zn", "bonds_made": "1 Zn–O"}, "atoms_within_3.5_Å_xyz": "In -0.36 -1.78 -0.10; In 1.70 0.15 -0.63; Zn -1.69 0.92 -1.10; O -2.12 -0.88 -0.69; Zn -0.50 0.60 2.47; O 1.27 -0.13 2.51; O -0.81 2.70 -1.06; O 0.45 -2.07 -2.20; O -0.22 2.49 1.86; O -2.27 0.02 2.28; O 2.53 2.01 0.03; Zn 1.91 -1.85 1.90; Zn 2.40 1.32 1.80; Zn 0.37 -0.38 -3.27; O 1.26 -3.04 0.45; O -1.28 0.72 -3.01; O 2.01 0.64 -2.64; Zn -3.41 -0.38 0.65; O -1.36 -2.83 1.52", "formation_energy_eV": {"r²SCAN": 3.15, "HSE06": 2.87, "DD-PBE0": 2.89, "HISS": 3.28, "HSE06, relaxed": 2.87}}], "level_(+2/0)_from_the_conduction_edge_eV": {"r²SCAN": 0.57, "HSE06": 0.36, "DD-PBE0": 0.05, "HISS": 0.03, "HSE06, relaxed": 0.32}, "methods_agree_on_its_sign": true, "notes": ["The defect was undone at 67 minima of charge +2, and gains of up to 1.24 eV were added back at 69 of all 463."], "run_times": ["rough r²SCAN relaxations of a search, in our DFT code, 76 runs (152 atoms): 39 to 578 s each on 8 vCPUs (AMD EPYC, Intel Xeon).", "relaxations with a learned potential, and not DFT, 2 runs (152 atoms): 61 to 63 s each on one shared H100.", "anneals by molecular dynamics, and relaxations with a learned potential, and not DFT, 2 runs (152 atoms): 258 to 296 s each on one shared H100.", "r²SCAN single points at the search's sites, with the search for lower states, in our DFT code, 6 runs (152 atoms): 15 to 98 s each on one H200.", "rough r²SCAN relaxations of a search, in our DFT code, 30 runs (152 to 153 atoms): 7 to 59 s each on one H200.", "r²SCAN relaxation and single point, in our DFT code, 13 runs (152 to 153 atoms): 11 to 18 s each on one H200.", "single points in HSE06, DD-PBE0, HISS, with the search for lower states, in our DFT code, 17 runs (152 to 153 atoms): 33 to 49 s each on one H200.", "HSE06 relaxation and single point, in our DFT code, 13 runs (152 to 153 atoms): 16 to 32 s each on one H200.", "single points in r²SCAN, HSE06, DD-PBE0, HISS, with the search for lower states, in our DFT code (153 atoms): 113 s on one H200.", "single points in HSE06, with the search for lower states, in our DFT code (153 atoms): 38 s on one H200.", "the whole cell's rough r²SCAN force constants, by finite differences, in our DFT code, 10 runs (152 atoms): 94 to 129 s each on one H200.", "r²SCAN saddle search and single point, in our DFT code, 4 runs (152 atoms): 12 to 15 s each on one H200.", "HSE06 saddle search and single point, in our DFT code, 4 runs (152 atoms): 21 to 29 s each on one H200.", "the molecule O₂ in each method, in our DFT code (2 atoms): 72 s on one H200."]}